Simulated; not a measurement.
{"formula": "C8H11ClCoN3O5P", "space_group": "C2/m", "property": "Bader charges", "method": {"name": "r²SCAN+rVV10, with Bader's analysis of the density", "program": "our DFT code", "known_error": "In our tests on over 100 crystals, our DFT code's and VASP's mean charges of an element differed by 0.01 e in the median, and by about 0.3 e at most, in perchlorates, where our DFT code's match a calculation with all the electrons."}, "notes": ["Sites are numbered by element in the order of the structure's list, and are given only where an element's atoms differ by 0.05 e or more.", "A Bader charge is not an oxidation state: in a salt it's usually smaller, and in an alloy it also counts how the atoms share the space.", "Our own script averages the atoms' charges, and gives any maximum of the density on a bond between two like atoms of a non-metal or metalloid to those atoms.", "The remaining notes are on the crystal's structure and ground state.", "Without a U, the gap in r²SCAN+rVV10 of a compound with moments on an open d shell can be several times too narrow.", "r²SCAN+rVV10 can choose the wrong magnetic order, or give one to a crystal that really has none."], "caution": "The crystal's structure or ground state is in some doubt; see the notes after the results.", "structure": {"cell": {"a": 20.755, "b": 7.373, "c": 8.321, "beta": 100.53}, "sites": [["Co", "4e", 0.25, 0.25, 0], ["C", "4i", 0.0286, 0, 0.2135], ["C", "4i", 0.0974, 0, 0.715], ["C", "8j", 0.002, 0.1642, 0.7657], ["C", "8j", 0.0648, 0.163, 0.7301], ["C", "8j", 0.1264, 0.1466, 0.1336], ["P", "4i", 0.1815, 0, 0.6875], ["O", "4i", 0.1751, 0, 0.4965], ["O", "4i", 0.2836, 0, 0.4002], ["O", "4i", 0.3994, 0, 0.6423], ["O", "8j", 0.214, 0.1738, 0.7592], ["N", "4i", 0.0908, 0, 0.1646], ["N", "8j", 0.18, 0.0927, 0.086], ["H", "4i", 0.2195, 0, 0.4573], ["H", "8j", 0.0218, 0.2926, 0.2224], ["H", "8j", 0.0895, 0.291, 0.72], ["H", "8j", 0.1259, 0.3998, 0.4107], ["H", "8j", 0.1131, 0.2866, 0.1448], ["H", "8j", 0.2137, 0.3922, 0.6677], ["Cl", "4i", 0.3265, 0, 0.0404]], "relaxed_in": "r²SCAN+rVV10", "starting_structure": "a measured one from the Crystallography Open Database"}, "values": {"mean_charges_e": {"Co": 1.36, "C": 0.22, "P": 3.69, "O": -1.4, "N": -1.0, "H": 0.35, "Cl": -0.69}, "charges_of_unlike_sites_e": {"C1": 0.31, "C2": -0.66, "C3": -0.01, "C4": -0.02, "C5": 1.08, "O1": -1.49, "O2": -1.26, "O3": -1.18, "O4": -1.52, "N1": -1.38, "N2": -0.82, "H1": 0.67, "H2": 0.09, "H3": 0.09, "H4": 0.59, "H5": 0.19, "H6": 0.64}, "mean_basin_volumes_Å3": {"Co": 9.3, "C": 10.8, "P": 3.4, "O": 18.2, "N": 10.9, "H": 4.2, "Cl": 27.8}}, "ground_state": {"method": "r²SCAN+rVV10", "program": "our DFT code", "energy_above_hull_meV_per_atom": 214, "magnetic_order": "ferromagnetic", "kind_of_order_is_decided_in_this_method": false}, "notes_on_the_results": {"notes": ["The basins leave out 5% of the cell, where the density is under 0.001 electrons per bohr³.", "The remaining notes are on the crystal's structure and ground state.", "The magnetic order is undecided, since the lowest states are too close to rank with confidence."]}, "run_times": {"this_property": ["Our DFT code, r²SCAN+rVV10 single point with Bader charges (60 atoms, 72 k-points, spin-polarised): 2.8 min on 16 vCPUs (AMD EPYC)."]}}